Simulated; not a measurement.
{"formula": "Mg3Hf2ZrN6", "space_group": "C2/m", "property": "lattice thermal conductivity", "of": {"temperature_K": 300}, "method": {"name": "the phonons' Boltzmann equation with three-phonon, four-phonon and isotope scattering, and wave-like tunnelling between branches, on forces from r²SCAN", "program": "The DFT code, phono3py 4.13 and FourPhonon 1.3, with our own scripts for the force constants", "known_error": "In our test of r²SCAN near 300 K on 44 crystals that are bonded in three dimensions, it lay typically 13% above single crystals' measured values and 50% above polycrystals', and one in ten was off by a factor of 2."}, "notes": ["Hf and Zr are ordered here on sites with like surroundings, over which a real sample may mix them at random. The conductivity is the ordered model's. Scattering by disorder is left out, so the disordered alloy's may be several times lower, above all where it mixes unlike masses.", "The conductivity is a mean over directions, for the perfect lattice as it is at 0 K, whether or not that survives to this temperature.", "The force constants were fitted to the forces in 118 randomly displaced supercells, with Born charges found by perturbation theory with r²SCAN.", "The strongest bonds set the cubic forces' share, which says little of a loosely held atom.", "The carriers' medians are weighted by the heat that each mode carries, and that of the free path needn't be the product of the other two. These medians follow whichever modes still carry the heat, so more scattering can raise them.", "Branches are counted from the lowest at each wavevector.", "The phonons' mesh has 810 wavevectors, and a listed mode's share of the heat is that of all its equivalent wavevectors together. The modes nearest Γ also stand for the longer waves that the mesh misses, so their shares, and those of the lowest frequencies, depend on the mesh.", "Tunnelling between branches is in the conductivity, and is left out of the shares of the heat and of the medians.", "Wavevectors q are in the reciprocal axes of the conventional cell.", "The values leave out spin–orbit coupling.", "The remaining notes are on the crystal's structure and ground state.", "The gap in r²SCAN is typically 20 to 30% too narrow, by our tests."], "structure": {"cell": {"a": 5.529, "b": 9.576, "c": 5.443, "beta": 109.79}, "sites": [["Mg", "2a", 0, 0, 0], ["Mg", "4g", 0, 0.333, 0], ["Hf", "4h", 0, 0.1667, 0.5], ["Zr", "2d", 0, 0.5, 0.5], ["N", "4i", 0.2437, 0, 0.7377], ["N", "8j", 0.2468, 0.3322, 0.7372]], "relaxed_in": "r²SCAN", "starting_structure": "a calculated one from the Alexandria database"}, "values": {"conductivity_W_per_m_K": 12, "conductivity_by_axis_W_per_m_K": {"a": 15, "b": 13, "c": 10}, "principal_conductivities_W_per_m_K": [9.2, 13, 15], "isotopically_pure_conductivity_W_per_m_K": 13, "conductivity_in_100_nm_grains_W_per_m_K": 6.8, "conductivity_by_axis_within_one_100_nm_grain_W_per_m_K": {"a": 8.4, "b": 8.0, "c": 4.5}, "frequency_below_which_heat_is_carried_in_100_nm_grains_cm-1": {"50%": 113, "90%": 383}, "percent_of_heat_by_the_lowest_three_branches_in_100_nm_grains": 49, "lattice_thermal_diffusivity_mm2_per_s": 4.4, "isochoric_heat_capacity_MJ_per_m3_K": 2.79, "heat_carriers": {"median_free_path_nm": 80, "median_speed_km_per_s": 4.1, "median_lifetime_ps": 18, "percent_of_heat_capacity_that_carries_half_the_heat": 0.4}, "frequency_below_which_heat_is_carried_cm-1": {"50%": 73, "90%": 260}, "percent_of_heat_by_frequency_cm-1": {"0 to 50": 21, "50 to 100": 46, "100 to 150": 12, "150 to 200": 8, "200 to 250": 2, "250 to 300": 4, "300 to 350": 1, "350 to 400": 1, "400 to 450": 2, "over 450": 3}, "percent_of_heat_by_branch": {"1": 14, "2": 29, "3": 27, "4": 5, "5": 3, "6": 3, "7 to 36": 18}, "modes_that_carry_the_most_heat": [{"branch": 3, "at": "q = (0, 0, 1/9)", "equivalent_wavevectors": 2, "frequency_cm-1": 50, "speed_km_per_s": 6.7, "lifetime_ps": 110, "percent_of_heat": 5.7}, {"branch": 3, "at": "q = (1/9, 0, 0)", "equivalent_wavevectors": 2, "frequency_cm-1": 55, "speed_km_per_s": 7.6, "lifetime_ps": 83, "percent_of_heat": 5.4}, {"branch": 3, "at": "q = (0, 1/5, 0)", "equivalent_wavevectors": 2, "frequency_cm-1": 54, "speed_km_per_s": 7.6, "lifetime_ps": 59, "percent_of_heat": 3.9}, {"branch": 2, "at": "q = (0, 1/5, 1/9)", "equivalent_wavevectors": 4, "frequency_cm-1": 47, "speed_km_per_s": 4.5, "lifetime_ps": 99, "percent_of_heat": 3.9}, {"branch": 1, "at": "q = (1/9, 0, −1/9)", "equivalent_wavevectors": 2, "frequency_cm-1": 39, "speed_km_per_s": 4.6, "lifetime_ps": 120, "percent_of_heat": 2.9}, {"branch": 2, "at": "q = (0, 1/5, 0)", "equivalent_wavevectors": 2, "frequency_cm-1": 34, "speed_km_per_s": 4.7, "lifetime_ps": 110, "percent_of_heat": 2.9}, {"branch": 2, "at": "q = (1/9, 0, −1/9)", "equivalent_wavevectors": 2, "frequency_cm-1": 40, "speed_km_per_s": 4.5, "lifetime_ps": 120, "percent_of_heat": 2.9}, {"branch": 3, "at": "q = (1/9, 1/5, −1/9)", "equivalent_wavevectors": 4, "frequency_cm-1": 80, "speed_km_per_s": 7.1, "lifetime_ps": 24, "percent_of_heat": 2.3}], "heat_capacity_weighted_anharmonic_linewidth_percent_of_frequency": 2.0, "cubic_forces_at_classical_thermal_displacements_percent_of_harmonic": 11, "four_phonon_percent_of_heat_carrying_phonons_scattering": 7, "tunnelling_percent_of_conductivity": 4}, "ground_state": {"method": "r²SCAN", "program": "dft", "energy_above_hull_meV_per_atom": 13, "magnetic_order": "none"}, "notes_on_the_results": {"notes": ["The direction of the lowest principal value lies 4° from the normal to a and b.", "The conductivity would be 7% higher without four-phonon scattering, and unchanged in the relaxation-time approximation.", "Our own correction for the longest sound waves, which phono3py's mesh samples poorly, gives 17% of the conductivity.", "The grains' walls are taken to scatter every phonon. The conductivity in grains includes 0.48 W/(m K) of tunnelling, which was calculated again with the walls' scattering added to the modes' widths. The values by axis within one grain include tunnelling.", "Tunnelling isn't calculated again for the mean values without four-phonon scattering and with one isotope of each element, but is held at 0.48 W/(m K).", "By the fitted force constants, the lowest optical mode at Γ is 102 cm⁻¹, moving the atoms mostly along c, with 97% of its kinetic energy on Hf; and the lowest mode of the waves that double the cell, at q = (0, 0, 1/2), is 68 cm⁻¹, moving the atoms mostly along b, with 78% of its kinetic energy on Hf and 18% on Zr. A mode can be low because its atoms are heavy, so these shares needn't show which atom is held most loosely.", "A separate calculation of its harmonic spectrum, by frozen waves, found no imaginary mode at its own wavevectors."]}, "run_times": {"this_property": ["Drawing of randomly displaced supercells: 2 s on 4 vCPUs (AMD EPYC).", "r²SCAN single point, 86 runs: from 6 s (60 atoms, 2×2×2 k-mesh) to 26 s (60 atoms, 30 k-points) on 16 vCPUs, summing to 19 min.", "r²SCAN single point, 36 runs: from 16 s (36 atoms, 12 k-points) to 28 s (48 atoms, 9 k-points) on 4 vCPUs, summing to 14 min.", "r²SCAN DFPT permittivity and Born charges with their ground state (12 atoms, 5×5×5 k-mesh, further k-points of its own for the field's response): 28 s on 16 vCPUs (AMD EPYC).", "phono3py and FourPhonon, phonon Boltzmann transport with three-phonon scattering and randomly sampled four-phonon processes, after a fit of force constants to given forces (12 atoms, 810 three-phonon q-points): 6.5 min on 16 vCPUs (AMD EPYC).", "Together these used 7.9 vCPU-hours."]}}